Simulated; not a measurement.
{"formula": "CsSrVF6", "space_group": "Imma", "property": "band gap", "method": {"name": "HSE06, without phonons or spin–orbit coupling", "program": "dft", "known_error": "In our tests on 44 magnetic insulators of 3d metals, HSE06 missed the measured gap, mostly an edge of absorption, by 0.7 eV on average, and was usually too wide."}, "notes": ["Excitations within a partly filled d shell can absorb light far below this gap.", "Coordinates of k are in the reciprocal axes of the conventional cell.", "The remaining notes are on the crystal's structure and ground state.", "r²SCAN+U can choose the wrong magnetic order, or give one to a crystal that really has none."], "values": {"band_gap_eV": 3.84, "gap_type": "direct", "valence_top_at": "zone-boundary point k = (0, 0, 1)", "conduction_bottom_at": "zone-boundary point k = (0, 0, 1)", "least_direct_gap_eV": 3.84, "sizes_of_the_largest_moments_within_atomic_spheres_μB": {"V": 1.53}}, "structure": {"cell": {"a": 7.609, "b": 8.053, "c": 10.357}, "sites": [["Cs", "4e", 0, 0.25, 0.5994], ["Sr", "4a", 0, 0, 0], ["V", "4c", 0.25, 0.25, 0.25], ["F", "4e", 0, 0.25, 0.1874], ["F", "4e", 0, 0.25, 0.8833], ["F", "16j", 0.2216, 0.0819, 0.3787]], "relaxed_in": "r²SCAN+U (U = 1 eV on V)", "starting_structure": "a calculated one from the Alexandria database"}, "ground_state": {"method": "r²SCAN+U", "program": "dft", "energy_above_hull_meV_per_atom": 18, "band_gap_eV": 2.08, "magnetic_order": "antiferromagnetic"}, "notes_on_the_results": {"notes": ["The valence bands are as high at the zone-boundary point k = (0.5, 0, 0.5), to within 0.01 eV.", "The conduction bands are as low at the zone-boundary point k = (0.5, 0, 0.5), to within 0.01 eV."]}, "run_times": {"this_property": ["HSE06 single point with band energies (18 atoms, 3×3×3 k-mesh, bands at 6 k-points, spin-polarised): 73 s on 16 vCPUs (Intel Xeon)."]}}